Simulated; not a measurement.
{"formula": "Ca2CoTeO6", "space_group": "P2_1/c", "property": "surface energy and band edges", "of": {"face": "(0 0 1)", "terminations": ["Ca2O2, with 2 O at 1.55 Å beneath it as cut", "2 O, with CoTe at 0.38 Å beneath it as cut"]}, "method": {"name": "r²SCAN+U (U = 2.3 eV on Co) on a slab", "program": "dft", "known_error": "Magnets with a gap are untested, and on ten faces of other crystals ionisation energies were on average 0.8 eV too low in r²SCAN and 0.4 eV off in HSE06, and up to 1.7 and 1.1 too low. No slab in those tests had a U."}, "notes": ["The slab was started in the crystal's magnetic order, and no other was tried at the face.", "The band edges are the crystal's own, and leave out the face's states in the gap, which either side may hold.", "The moments are sizes, for each element's outermost atoms, however deep those lie. Each is within a sphere whose radius is about 0.4 of its atom's shortest bond, so a change in that bond at the face changes the value by that alone.", "The cut breaks 19.6 Ca–O (2.35 to 2.75 Å), 3.3 Co–O (2.09 Å) and 3.3 Te–O (1.93 Å) bonds per nm², for the two new faces together.", "The slab's two sides differ, so its energy and stress are their means, and any pair of numbers is in the order of the terminations.", "In the slab's middle, the orbitals that have a U started from the crystal's own filling. Near its faces they went on from a thinner slab's, which had started from that too. The free atoms were slightly shaken. The outer ions' other fillings weren't searched, and one may lie lower.", "The slab is bare and stoichiometric. A learned potential (PET-OMat) chose its cut and starting positions, from which r²SCAN+U relaxed it, with its middle held. A reconstruction may have been missed.", "The values leave out spin–orbit coupling.", "The remaining notes are on the crystal's structure and ground state.", "In our tests on oxides, the gap in r²SCAN with a U missed measured ones by 0.5 eV on average, and was about as often too wide as too narrow.", "r²SCAN+U can choose the wrong magnetic order, or give one to a crystal that really has none."], "values": {"mean_surface_energy_J_per_m2": 1.42, "ionisation_energy_eV": [4.35, 6.14], "electron_affinity_eV": [1.57, 3.36], "filled_surface_states_above_valence_top_eV": 0.38, "empty_surface_states_below_conduction_bottom_eV": 1.51, "mean_tensile_surface_stress_averaged_over_directions_N_per_m": 1.1, "outer_atoms_move_out_from_slab_middle_A": [{"O": 0.01, "Ca": -0.2}, {"O": -0.06}], "moment_within_spheres_of_topmost_atoms_μB": [{"Co": 2.54}, {"Co": 2.56}], "their_moment_within_spheres_in_the_crystal_μB": [{"Co": 2.62}, {"Co": 2.62}]}, "structure": {"cell": {"a": 5.45, "b": 5.613, "c": 9.418, "beta": 125.03}, "sites": [["Ca", "4e", 0.2348, 0.0548, 0.7487], ["Co", "2a", 0, 0, 0], ["Te", "2d", 0.5, 0, 0.5], ["O", "4e", 0.1676, 0.1914, 0.454], ["O", "4e", 0.2607, 0.7168, 0.4468], ["O", "4e", 0.3568, 0.0331, 0.2602]], "relaxed_in": "r²SCAN+U (U = 2.3 eV on Co)", "starting_structure": "a calculated one from the Materials Project", "slab": {"atoms": 120, "thickness_A": 23.1, "surface_cell": {"a": 7.82, "b": 7.82, "gamma": 91.7}}}, "ground_state": {"method": "r²SCAN+U", "program": "dft", "energy_above_hull_meV_per_atom": 0, "magnetic_order": "antiferromagnetic"}, "notes_on_the_results": {"notes": ["A calculation of the band edges in HSE06 failed.", "Another cut of this face gives 1.43 J/m²."]}, "run_times": {"this_property": ["The learned potential PET-OMat, first guess at the structure, which DFT may not use (40 atoms): 11 s on 4 vCPUs (AMD EPYC).", "The learned potential PET-OMat, screening and relaxations of candidate slabs, 6 runs: from 10 s (at most 96 atoms) to 15 min (at most 200 atoms, 8 faces) on 16 vCPUs (AMD EPYC), summing to 29 min.", "r²SCAN+U relaxation in a fixed cell, 12 runs (spin-polarised): from 98 s (40 atoms, 30 k-points, 5 steps) to 23 min (120 atoms, 3 k-points, cell with vacuum, 16 steps) on 16 vCPUs (AMD EPYC), summing to 89 min.", "r²SCAN+U single point, 17 runs (spin-polarised): from 25 s (40 atoms, 30 k-points) to 8.0 min (120 atoms, 16 k-points, cell with vacuum) on 16 vCPUs (AMD EPYC), summing to 40 min.", "r²SCAN+U single point (200 atoms, 8 k-points, spin-polarised, cell with vacuum): 8.0 min on 32 vCPUs (AMD EPYC).", "r²SCAN+U single point with band energies (200 atoms, 8 k-points, bands at 17 k-points, spin-polarised, cell with vacuum): 18 min on 32 vCPUs (AMD EPYC).", "r²SCAN+U single point with band energies, 4 runs (spin-polarised): from 26 s (40 atoms, 16 k-points, bands at 1 k-point) to 13 min (120 atoms, 16 k-points, bands at 20 k-points, cell with vacuum) on 16 vCPUs (AMD EPYC), summing to 33 min.", "HSE06 single point (40 atoms, 16 k-points, spin-polarised): 59 s on 32 vCPUs (AMD EPYC).", "HSE06 single point, with its SCF unconverged, 3 runs (spin-polarised, cell with vacuum): from 14 min (80 atoms, 9 k-points) to 35 min (120 atoms, 3 k-points) on 32 vCPUs, summing to 79 min.", "HSE06 single point, out of memory (120 atoms, 3 k-points, spin-polarised, cell with vacuum): 18 s on 16 vCPUs (AMD EPYC).", "HSE06 single point, 2 runs (80 atoms, 4 k-points, spin-polarised, cell with vacuum): 3.0 to 3.3 h each on 32 vCPUs (AMD EPYC).", "Together these used 310 vCPU-hours.", "These runs were for 4 cuts of its faces together."]}}